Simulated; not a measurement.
{"formula": "V5Al2", "space_group": "C2/m", "property": "magnetic moments under pressure", "method": {"name": "r²SCAN, from cells of slightly less and more volume with the shape and atoms relaxed, at 0 K", "program": "dft", "known_error": "In our tests of r²SCAN on three strongly magnetic metals, the net moment's fall with pressure was within 12% of the measured one in two of them, but three times too small in YFe₂, and in 29 crystals whose d ln m/d ln V was 1 or more, another meta-GGA found no magnetic order in half, and typically differed by a factor of two in the rest."}, "notes": ["The remaining notes are on the crystal's structure and ground state.", "r²SCAN can give a metal moments that are too large, or that the real one lacks, and can choose the wrong order."], "structure": {"cell": {"a": 9.171, "b": 3.224, "c": 6.75, "beta": 97.73}, "sites": [["V", "2a", 0, 0, 0], ["V", "4i", 0.1469, 0, 0.4209], ["V", "4i", 0.3057, 0, 0.8679], ["Al", "4i", 0.4182, 0, 0.284]], "relaxed_in": "r²SCAN", "starting_structure": "a calculated one from the Alexandria database"}, "values": {"log_moment_slope_with_log_volume": 4.47, "hydrostatic_bulk_modulus_GPa": 132}, "ground_state": {"method": "r²SCAN", "program": "dft", "energy_above_hull_meV_per_atom": 88, "magnetic_order": "antiferromagnetic"}, "notes_on_the_results": {"notes": ["With 2% less and more volume (steps of 0.02 in ln V), and the shape and atoms relaxed, in the same magnetic order, the pressure changes by +2.76 and −2.54 GPa, which is a bulk modulus of 132 GPa. Each 1% of volume changes a by 0.28%, b by 0.39% and c by 0.33%, and the angles too.", "The integral of the spin density's size, which is 0.81 μB per atom, changes by −9.31% when squeezed and by +8.56% when stretched, so d ln m/d ln V is 4.47."]}, "run_times": {"this_property": ["r²SCAN relaxation in a fixed cell, 9 runs (7 atoms, 960 k-points, spin-polarised): from 35 s (2 steps) to 82 s (3 steps) on 16 vCPUs, summing to 7.4 min."]}}